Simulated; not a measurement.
{"formula": "YSc2Te4", "space_group": "C2/m", "property": "orbital make-up of the electronic states", "method": {"name": "r²SCAN+rVV10, with Löwdin's projections of the states", "program": "our DFT code", "known_error": "In our tests on 61 crystals, our DFT code and VASP agreed within 0.05 eV on a centre and 1 point on a share nine times in ten, but another choice of orbitals often changes a share by 10 to 60% of itself, and typically moves a centre by 0.1 eV, or by 0.3 for an early metal's d and 0.7 for a metal's p."}, "notes": ["Our DFT code projects the states on free atoms' orbitals, made orthogonal by Löwdin's method, and our own script averages over energy, so counts and shares are approximate.", "A shell's centre is the mean energy of the middle 80% of its filled states, over all its element's atoms, and its marks are the means around their 10% and 90% points. Its count includes its share of the bonds, so a formally empty shell has one too.", "Energies are from the Fermi level, and states are counted down to −17 eV. A shell may have gaps between its marks, so its centre is a mean and needn't be a level. Weight in a distant band can pull a mark far out, and the centre too.", "Densities of states are of both spins, and are converged to about 5%, except beside narrow peaks and in dips. Those at the Fermi level are averaged over about 0.1 eV, so beside a steep edge they take in its tail.", "The rest of the states lies in shells that aren't named, such as most elements' outer s, or in no orbital, as between the atoms. Most metals' empty p shells aren't projected on, so their neighbours' counts and shares take in part of that weight.", "The d shells of Y and Sc are wide enough to take in part of the neighbours' states, so their weight in the filled states and at the Fermi level can be too high.", "These states are calculated without spin–orbit coupling, which would split Te 5p."], "structure": {"cell": {"a": 15.739, "b": 4.182, "c": 7.232, "beta": 116.53}, "sites": [["Y", "2a", 0, 0, 0], ["Sc", "4i", 0.2538, 0, 0.2726], ["Te", "4i", 0.1247, 0, 0.464], ["Te", "4i", 0.3639, 0, 0.0289]], "relaxed_in": "r²SCAN+rVV10", "starting_structure": "a calculated one from the Alexandria database"}, "values": {"filled_shells": {"Y 4d": {"electrons_per_atom": 2.0, "centre_eV": null, "lower_mark_eV": null, "upper_mark_eV": -0.4}, "Sc 3d": {"electrons_per_atom": 1.7, "centre_eV": -3.0, "lower_mark_eV": null, "upper_mark_eV": -0.4}, "Te 5s": {"electrons_per_atom": 1.7, "centre_eV": -11.89, "lower_mark_eV": -12.5, "upper_mark_eV": -10.9}, "Te 5p": {"electrons_per_atom": 4.6, "centre_eV": -3.48, "lower_mark_eV": -5.0, "upper_mark_eV": -2.2}}, "states_at_the_fermi_level_per_eV_per_atom": 0.51, "mean_states_per_eV_per_atom_in_ranges_from_the_fermi_level": {"−1.5 to 0 eV": 0.11, "−0.3 to 0 eV": 0.37, "0 to 0.3 eV": 0.6, "0 to 1.5 eV": 1.13}, "shares_at_the_fermi_level_percent": {"Sc 3d": 62, "Y 4d": 25, "Te 5p": 7, "the rest": 5}, "states_at_the_fermi_level_per_eV_per_atom_of_its_element": {"Y 4d": 0.9, "Sc 3d": 1.11, "Te 5s": 0.003, "Te 5p": 0.063}}, "ground_state": {"method": "r²SCAN+rVV10", "program": "our DFT code", "energy_above_hull_meV_per_atom": 27, "magnetic_order": "none"}, "notes_on_the_results": {"notes": ["Part of Y 4d lies far down, among the s bands, which pull its lower mark down to −9.7 eV, and can pull its centre too, which comes out at −3.62 eV, so neither is given as a value.", "Part of Sc 3d lies far down, among the s bands, which pull its lower mark down to −7.4 eV, so that isn't given as a value.", "Within 1.5 eV of the Fermi level the density of states, per eV and atom and averaged over about 0.1 eV, is highest (2.20) at +1.45 eV. Unaveraged, it is under 0.002, as in a gap or a very light band, from about −1.17 to −0.52 eV."]}, "run_times": {"this_property": ["Our DFT code, r²SCAN+rVV10 single point with density of states (7 atoms, 486 k-points, 2,560-point k-mesh for the density of states): 59 s on 16 vCPUs (AMD EPYC)."]}}